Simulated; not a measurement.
{"formula": "La2MgZnSe5", "space_group": "Cmc2_1", "property": "surface energy and band edges", "of": {"face": "(0 2 1)", "terminations": ["half a plane of Se, with Se at 0.61 Å beneath it as cut", "half a plane of Se, with Se at 0.34 Å beneath it as cut"]}, "method": {"name": "r²SCAN on a slab", "program": "dft"}, "notes": ["The cut leaves half of one plane on each side, and a face that ends in a whole plane can have very different values.", "The cut breaks 11.3 La–Se (3.02 to 3.33 Å), 3.2 Mg–Se (2.79 Å) and 3.2 Zn–Se (2.58 Å) bonds per nm², for the two new faces together.", "The slab's two sides differ, so its energy and stress are their means, and any pair of numbers is in the order of the terminations.", "The slab is bare and stoichiometric. A learned potential (PET-OMat) chose its cut.", "The remaining notes are on the crystal's structure and ground state.", "The gap in r²SCAN is typically 20 to 30% too narrow, by our tests."], "caution": "Some of these results are doubtful; see the notes after them.", "values": {"mean_surface_energy_J_per_m2": null, "ionisation_energy_eV": null, "electron_affinity_eV": null}, "structure": {"cell": {"a": 4.119, "b": 17.619, "c": 12.137}, "sites": [["La", "4a", 0, 0.1149, 0], ["La", "4a", 0, 0.1319, 0.3837], ["Mg", "4a", 0, 0.2036, 0.6749], ["Zn", "4a", 0, 0.4423, 0.2339], ["Se", "4a", 0, 0.0483, 0.63], ["Se", "4a", 0, 0.2882, 0.0246], ["Se", "4a", 0, 0.3115, 0.33], ["Se", "4a", 0, 0.3544, 0.6871], ["Se", "4a", 0, 0.4969, 0.9118]], "relaxed_in": "r²SCAN", "starting_structure": "a calculated one from the Alexandria database", "slab": {"atoms": 54, "thickness_A": 21.4, "surface_cell": {"a": 4.12, "b": 15.14, "gamma": 82.2}}}, "ground_state": {"method": "r²SCAN", "program": "dft", "energy_above_hull_meV_per_atom": 17, "magnetic_order": "none"}, "notes_on_the_results": {"notes": ["As cut, the slab has an electric field inside, from a polar cut or from charge that passes between its sides, and it wasn't relaxed. Another termination of this face needn't have one. Such a field tilts a slab's levels, and makes its energy depend on its thickness. So its figures are unreliable, and none is given as a value."], "on_the_method": {"known_error": "None applies, since it gives no value."}}, "run_times": {"this_property": ["The learned potential PET-OMat, first guess at the structure, which DFT may not use (18 atoms): 10 s on 4 vCPUs (AMD EPYC).", "The learned potential PET-OMat, screening and relaxations of candidate slabs, 4 runs (at most 128 atoms): from 46 s (1 face) to 5.8 min (14 faces) on 16 vCPUs (AMD EPYC), summing to 9.3 min.", "r²SCAN relaxation in a fixed cell, 6 runs (cell with vacuum): from 26 s (36 atoms, 8 k-points, 4 steps) to 5.1 min (144 atoms, 4 k-points, 8 steps) on 16 vCPUs (Intel Xeon), summing to 10 min.", "r²SCAN single point, 8 runs: from 42 s (36 atoms, 3 k-points, cell with vacuum) to 2.2 min (36 atoms, 10 k-points, cell with vacuum) on 4 vCPUs (Intel Xeon), summing to 11 min.", "r²SCAN single point, 21 runs: from 20 s (36 atoms, 18 k-points) to 21 min (108 atoms, 28 k-points, cell with vacuum) on 16 vCPUs (Intel Xeon), summing to 90 min.", "r²SCAN single point with band energies, 3 runs (cell with vacuum): from 2.0 min (54 atoms, 10 k-points, bands at 21 k-points) to 14 min (144 atoms, 6 k-points, bands at 12 k-points) on 16 vCPUs (Intel Xeon), summing to 20 min.", "r²SCAN single point with band energies, 2 runs (18 atoms, bands at 1 k-point): 37 s (20 k-points) and 71 s (60 k-points) on 4 vCPUs (Intel Xeon).", "HSE06 single point with band energies (18 atoms, 60 k-points, bands at 1 k-point): 58 s on 32 vCPUs (Intel Xeon).", "HSE06 single point, 3 runs (cell with vacuum): from 89 s (36 atoms, 3 k-points) to 8.8 min (90 atoms, 2 k-points) on 16 vCPUs (Intel Xeon), summing to 12 min.", "Together these used 39 vCPU-hours.", "These runs were for 8 cuts of its faces together."]}}